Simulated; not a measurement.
{"material": "amorphous Ta₉₀Si₁₀ oxide", "family": "optical oxide films and glasses", "design": {"base": "Ta", "second": "Si", "second_percent": 10, "third": null, "third_percent": 0, "fourth": null, "fourth_percent": 0}, "nominal_atomic_percent": {"O": 71.01, "Si": 2.9, "Ta": 26.09}, "method": "One cell of this glass, which learned potentials quenched from the melt and DFT then relaxed. One cell's values scatter about the glass's. Springs kept the hot anions from pairing. So fast a quench leaves more disorder than a real glass has, and the composition may really crystallise or unmix. VASP then calculated the cells in r²SCAN+rVV10 at one k-point, without spin. A cell counts as relaxed if no force is over 0.15 eV/Å. A learned potential proposes how the ions follow a strain or a field, and directions in which it slides are pinned. That can leave one cell's modulus a fifth too high. The moduli are Voigt's averages, an upper bound. Neighbours are counted within 1.32 times the cation's usual distance to its three nearest anions, and their means are over the cations. The mean bond length averages each kind of bond's median. The formation energy is from the elements' crystals and molecules, whose runs had their own cutoff and k-meshes, with no correction. The electrons' responses are plain r²SCAN's. The spectrum is of independent electrons on a finer mesh, with the empty bands raised by HSE06's shift. Tauc's line is fitted where α is 30,000 to 200,000 per cm, and no gap is given where it ends well below the cells' lowest transitions. The index is at 633 nm, from ε∞ in a finite field, with that spectrum's dispersion.", "check_against_measurements": {"summary": "Against measurements on dense films and bulk glasses of oxides and oxynitrides, this method's mean error, and its root-mean-square error in a change, were: density 1% low and 5% (45 cases); Young's modulus 18% low and 21% (29 cases); index 1% high and 3% (34 cases); dielectric constant κ 3% low and 37% (76 cases); Tauc gap 13% low and 23% (31 cases, and 1 with no value). Over amorphous materials of all sorts, they were 1% high and 2% for 50 bond lengths, and 1% high and 13% for 53 coordination numbers. No formation energy or thermal conductivity was compared.", "properties": {"density": {"bar": "met", "least_change_taken_as_resolved": "12%"}, "Young's modulus": {"bar": "missed, with an error in a change of 21% (23% among films), against a bar of 11% and 64% for predicting no change", "least_change_taken_as_resolved": "26%"}, "refractive index": {"bar": "missed, with an error in a change of 4.1% among films, against a bar of 3.5% and 19% for predicting no change", "least_change_taken_as_resolved": "7%"}, "dielectric constant κ": {"bar": "missed, with an error in a change of 37% (45% among films), against a bar of 15% and 90% for predicting no change", "least_change_taken_as_resolved": "57%"}, "Tauc gap": {"bar": "missed, with an error in a change of 23%, against a bar of 9% and 39% for predicting no change", "least_change_taken_as_resolved": "26%"}, "mean bond length": {"bar": "missed, with an error in a change of 2.7% among films, against a bar of 2% and 22% for predicting no change", "least_change_taken_as_resolved": "4%"}, "mean coordination number": {"bar": "missed, with an error in a change of 13% (15% among films), against a bar of 10% and 69% for predicting no change", "least_change_taken_as_resolved": "17%"}}}, "atoms_in_the_cell": {"O": 71, "Si": 3, "Ta": 26}, "density_g_per_cm3": 7.044, "youngs_modulus_gpa": 97.88, "mean_coordination": 5.379, "mean_bond_length_angstrom": 1.921, "formation_energy_ev_per_atom": -3.019, "static_dielectric_constant": 16.097, "refractive_index": 2.054, "tauc_gap_ev": 4.774, "bulk_modulus_gpa": 71.772, "shear_modulus_gpa": 38.454, "electronic_dielectric_constant": 4.054, "hse06_gap_between_levels_at_gamma_ev": 4.899, "failures": [], "structure_from_the_learned_potential": {"cubic_cell_side_angstrom": 11.214, "positions_angstrom": {"O": [[3.937, 9.263, 2.51], [2.557, 1.893, 10.202], [1.431, 4.938, 11.079], [3.689, 8.186, 6.739], [8.785, 2.331, 4.189], [1.148, 2.754, 1.514], [7.466, 10.421, 1.809], [1.844, 4.618, 2.948], [9.213, 7.678, 9.346], [6.126, 2.101, 4.661], [10.011, 4.169, 2.841], [9.088, 5.931, 7.046], [9.183, 0.459, 6.528], [7.663, 6.534, 0.029], [3.785, 5.741, 10.664], [8.918, 3.145, 9.334], [3.664, 0.836, 2.38], [3.927, 6.725, 3.399], [3.714, 1.138, 5.998], [6.083, 1.589, 1.002], [0.41, 1.351, 5.967], [10.71, 1.304, 8.842], [1.639, 10.253, 9.518], [3.842, 4.688, 5.132], [6.859, 4.714, 8.372], [3.684, 3.265, 0.939], [5.188, 3.261, 6.909], [7.139, 9.201, 10.883], [2.718, 7.464, 1.142], [2.602, 7.644, 9.181], [0.826, 9.48, 1.901], [4.507, 5.682, 7.658], [6.421, 0.578, 6.668], [9.893, 9.734, 10.976], [11.181, 0.693, 0.073], [0.643, 8.099, 10.8], [7.793, 10.867, 4.402], [6.564, 6.841, 6.19], [5.729, 7.21, 9.333], [0.838, 8.081, 7.101], [4.61, 1.099, 8.941], [0.091, 6.214, 8.567], [0.013, 6.338, 1.632], [7.08, 0.062, 9.421], [9.175, 8.237, 6.255], [4.92, 10.811, 11.044], [1.391, 5.475, 5.869], [10.145, 9.447, 3.706], [2.412, 10.173, 4.466], [7.525, 8.009, 4.012], [7.344, 3.701, 2.503], [1.409, 0.859, 3.287], [1.368, 7.332, 3.848], [1.539, 10.663, 6.93], [2.395, 10.8, 0.554], [5.962, 4.52, 0.355], [10.289, 3.543, 0.252], [7.983, 2.873, 6.635], [5.304, 7.382, 1.233], [10.405, 9.721, 8.093], [10.568, 3.757, 7.309], [6.125, 9.172, 7.632], [2.066, 4.077, 8.628], [8.15, 4.952, 4.611], [4.641, 3.677, 9.398], [9.942, 6.806, 4.149], [9.195, 8.174, 1.754], [3.885, 10.098, 8.539], [2.53, 2.56, 4.543], [4.495, 3.253, 3.182], [8.437, 1.109, 0.054]], "Si": [[5.304, 4.353, 8.075], [3.993, 7.71, 2.133], [8.592, 3.796, 3.554]], "Ta": [[1.999, 6.798, 10.77], [5.76, 10.989, 8.153], [0.15, 4.407, 1.546], [0.537, 10.054, 11.185], [8.615, 4.094, 7.779], [8.337, 9.493, 3.239], [5.812, 6.33, 10.983], [10.22, 7.825, 7.755], [10.808, 0.225, 7.363], [2.009, 0.654, 5.262], [5.332, 7.445, 7.445], [10.988, 7.772, 2.961], [8.659, 8.233, 11.087], [3.044, 3.75, 10.351], [9.901, 1.922, 10.545], [2.33, 9.0, 7.799], [3.352, 0.137, 10.041], [4.482, 2.794, 5.25], [2.473, 10.501, 2.548], [5.721, 3.228, 1.677], [2.648, 2.44, 2.595], [0.79, 4.863, 7.54], [2.519, 5.726, 4.286], [8.326, 6.739, 5.322], [7.758, 1.258, 5.421], [6.806, 11.142, 0.153]]}}, "structure_relaxed_by_dft": {"cubic_cell_side_angstrom": 11.178, "positions_angstrom": {"O": [[3.964, 9.246, 2.513], [2.526, 1.877, 10.179], [1.435, 4.898, 11.047], [3.65, 8.148, 6.674], [8.813, 2.314, 4.19], [1.139, 2.749, 1.504], [7.415, 10.352, 1.804], [1.844, 4.62, 2.931], [9.179, 7.642, 9.315], [6.132, 2.106, 4.621], [9.999, 4.188, 2.854], [9.093, 5.925, 7.031], [9.163, 0.458, 6.508], [7.659, 6.494, 0.027], [3.762, 5.729, 10.624], [8.837, 3.115, 9.328], [3.666, 0.837, 2.357], [3.935, 6.699, 3.385], [3.715, 1.127, 5.979], [6.048, 1.567, 0.967], [0.422, 1.391, 5.982], [10.668, 1.304, 8.846], [1.609, 10.244, 9.464], [3.838, 4.679, 5.129], [6.821, 4.743, 8.376], [3.683, 3.254, 0.941], [5.19, 3.251, 6.893], [7.111, 9.153, 10.818], [2.715, 7.462, 1.134], [2.6, 7.651, 9.162], [0.83, 9.454, 1.904], [4.448, 5.664, 7.642], [6.398, 0.577, 6.639], [9.842, 9.722, 10.942], [11.149, 0.708, 0.11], [0.625, 8.091, 10.752], [7.749, 10.826, 4.385], [6.54, 6.784, 6.178], [5.699, 7.206, 9.295], [0.827, 8.022, 7.052], [4.595, 1.108, 8.909], [0.118, 6.187, 8.587], [0.059, 6.352, 1.6], [7.094, 0.077, 9.382], [9.12, 8.231, 6.226], [4.907, 10.738, 10.973], [1.359, 5.449, 5.838], [10.117, 9.431, 3.714], [2.398, 10.138, 4.457], [7.475, 7.956, 3.992], [7.354, 3.669, 2.486], [1.408, 0.865, 3.269], [1.388, 7.336, 3.845], [1.516, 10.618, 6.889], [2.398, 10.737, 0.539], [5.951, 4.492, 0.337], [10.249, 3.561, 0.255], [7.936, 2.867, 6.629], [5.308, 7.354, 1.222], [10.376, 9.683, 8.07], [10.516, 3.729, 7.32], [6.103, 9.138, 7.598], [2.06, 4.041, 8.591], [8.126, 4.917, 4.619], [4.622, 3.655, 9.379], [9.921, 6.78, 4.139], [9.181, 8.143, 1.768], [3.858, 10.074, 8.466], [2.521, 2.568, 4.537], [4.481, 3.255, 3.173], [8.412, 1.096, 0.11]], "Si": [[5.274, 4.346, 8.058], [4.001, 7.691, 2.123], [8.583, 3.777, 3.554]], "Ta": [[1.979, 6.776, 10.738], [5.749, 10.955, 8.129], [0.16, 4.415, 1.551], [0.531, 10.034, 11.155], [8.571, 4.086, 7.777], [8.298, 9.446, 3.233], [5.803, 6.304, 10.931], [10.178, 7.788, 7.722], [10.785, 0.235, 7.356], [2.0, 0.668, 5.248], [5.295, 7.417, 7.408], [10.965, 7.774, 2.966], [8.64, 8.197, 11.056], [3.016, 3.73, 10.321], [9.859, 1.925, 10.54], [2.31, 8.965, 7.756], [3.328, 0.129, 9.989], [4.481, 2.792, 5.229], [2.487, 10.466, 2.544], [5.716, 3.208, 1.664], [2.643, 2.442, 2.581], [0.779, 4.84, 7.518], [2.517, 5.726, 4.285], [8.295, 6.718, 5.301], [7.746, 1.256, 5.397], [6.79, 11.089, 0.139]]}}, "run_times": ["melt and quench on the learned potential PET-MAD-S 1.6, 6 runs (100 atoms): 4,510 to 5,282 s each on 4 vCPUs (AMD EPYC, Intel Xeon).", "r²SCAN+rVV10 relaxation in VASP, 6 runs (100 atoms): 278 to 1,186 s each on 16 vCPUs (AMD EPYC, Intel Xeon).", "r²SCAN response to a field in VASP, 4 runs (100 atoms): 1,185 to 2,287 s each on 16 vCPUs (AMD EPYC, Intel Xeon).", "r²SCAN response to a field in VASP (again, by damped steps, as the Born charges had missed their sum rule), 4 runs (100 atoms): 3,144 to 5,110 s each on 16 vCPUs (AMD EPYC).", "r²SCAN+rVV10 force constants in VASP, 4 runs (100 atoms): 480 to 802 s each on 16 vCPUs (AMD EPYC, Intel Xeon).", "r²SCAN+rVV10 elastic constants in VASP, 6 runs (100 atoms): 805 to 1,186 s each on 16 vCPUs (AMD EPYC, Intel Xeon).", "HSE06 levels in VASP, 4 runs (100 atoms): 197 to 273 s each on 16 vCPUs (AMD EPYC, Intel Xeon).", "r²SCAN optical spectrum in VASP, 4 runs (100 atoms): 574 to 977 s each on 16 vCPUs (AMD EPYC)."]}